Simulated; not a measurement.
{"formula": "TiTa2NbC4", "space_group": "P2/m", "property": "optical response and colour of a metal", "method": {"name": "r²SCAN", "program": "dft", "known_error": "In our tests on 21 metals, its reflectance near 633 nm missed the measured one by 4 percentage points in the median, but by 19 to 28 in copper, TiN and AuAl₂, and in an earlier test by 38 in VN."}, "notes": ["The spectrum is that of independent particles, without local fields or spin–orbit coupling. The free electrons' damping isn't calculated, but taken as 0.1 eV. The transitions between bands are smeared by 0.1 eV, and their lifetimes, which would smooth peaks and dips, are left out.", "A reflectance is a flat surface's at normal incidence, and the colour is that of its mirror reflection in daylight. They and ε are means over polarisations. The film is free-standing and has that mean ε, and the sunlight is AM1.5G. The sphere is far smaller than the wavelength, and a value for a range is a mean over photon energy. The dip is the lowest clear local minimum from 390 to 750 nm, and its place is only rough.", "The lowest plasmon is taken as the first energy at which ε₁ rises through zero with an ε₂ under 2, or under 5 if that zero is sharp. The strongest peak of energy loss can lie far higher. Over 8 eV ε₁ often grazes zero, so the plasmon can be many eV wide, and another zero could have counted. Its energy hasn't been tested against measurement."], "structure": {"cell": {"a": 5.431, "b": 3.137, "c": 5.437, "beta": 109.4}, "sites": [["Ti", "1a", 0, 0, 0], ["Ta", "1e", 0.5, 0.5, 0], ["Ta", "1g", 0.5, 0, 0.5], ["Nb", "1f", 0, 0.5, 0.5], ["C", "2m", 0.2513, 0, 0.7537], ["C", "2n", 0.2493, 0.5, 0.2469]], "relaxed_in": "r²SCAN", "starting_structure": "a calculated one from the Alexandria database"}, "values": {"unscreened_plasma_energy_of_free_electrons_eV": 6.68, "least_unscreened_plasma_energy_over_polarisations_eV": 6.44, "polarisation_of_plasmon_and_onset": "none, as they are those of the mean ε", "lowest_plasmon_eV": 23.13, "interband_onset_eV": null, "reflectance_percent": {"450 nm": 31, "550 nm": 35, "633 nm": 45, "650 nm": 47}, "permittivity_at_633_nm": {"ε1": -2.0, "ε2": 8.9}, "dip_in_reflectance": {"wavelength_nm": 480, "reflectance_percent": 31}, "interband_ε2": {"0.5 eV": 29, "0.75 eV": 14, "1 eV": 9.3, "1.25 eV": 8.4, "1.5 eV": 8.4, "2 eV": 8.1, "3 eV": 8.0, "5 eV": 12}, "plasmonic_quality_−ε1/ε2_at_633_nm": 0.22, "colour_CIELAB": {"L*": 67, "a*": 8, "b*": 7, "C*": 10}, "sunlight_absorbed_by_an_opaque_piece_percent": 41, "daylight_through_a_10_nm_film_percent": 47, "width_of_hyperbolic_range_eV": 0.0, "absorption_of_a_small_sphere_in_water_um2_per_um3": {"400 to 700 nm": 19, "700 to 1350 nm": 8.0}, "mean_interband_ε2_from_800_to_2500_nm": 12}, "ground_state": {"method": "r²SCAN", "program": "dft", "energy_above_hull_meV_per_atom": 10, "magnetic_order": "none"}, "notes_on_the_results": {"notes": ["The free electrons' plasma energy is 6.68 eV (6.8 at 15° from a, 6.8 along b and 6.4 at 34° from c). The mean ε₁ first rises through zero at 2.13 eV, but with an ε₂ of 8.1 that is too damped to count as a plasmon. The lowest zero that is sharp, or has little loss, is the plasmon at 23.13 eV.", "Up to 8 eV, the mean ε₂ of the transitions between bands has a local peak of 18 at 4.0 eV. It is already over 1 at 0.3 eV, the lowest energy that is looked at, so no onset is given. A clear window, in which it stays under 1 just above the plasmon, is looked for only where the plasmon lies under 5 eV.", "Between 0.5 and 5 eV, a small sphere of it in water absorbs with its most prominent peak at 2.08 eV, where its cross-section for each volume is 24 μm² per μm³ and ε is −0.77 + 8.2i for the polarisation that absorbs most. By 5 eV that cross-section has risen further, to 41. The sphere's plasmon needs ε₁ near −3.5 and a small ε₂.", "From 6.50 eV to 6.63 eV, ε₁ is negative for one polarisation and positive for another. But to count as hyperbolic it has to be larger in size than ε₂ in both, and no such range is 0.05 eV wide. Within that stretch it comes nearest at 6.57 eV, where ε is −0.30 + 10i along b and 0.29 + 10i nearly perpendicular to the bc plane."]}, "run_times": {"this_property": ["r²SCAN single point with independent-particle optics (8 atoms, 686 k-points, 86 bands, k·p interpolation between the k-points): 1.7 min on 4 vCPUs (AMD EPYC)."]}}